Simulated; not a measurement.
{"material": "amorphous H₄₂C₂₃N₁₈Si₁₇ at 2.080 g/cm³", "nominal_atomic_percent": {"C": 23.0, "H": 42.0, "N": 18.0, "Si": 17.0}, "how_its_cells_were_made": "Learned potentials (NEPs) cooled 6 melts of about 141 atoms (starting temperature 3800 to 4000 K) at 8.2 to 35 K/ps, at the stated density. Of several coolings of each, the amorphous one of lowest energy was annealed by the learned potential PET-MAD. The amorphous ones were 6 from NEP89. VASP, in r²SCAN+rVV10 without spin, then relaxed each glass's atoms at 0 K. Springs hindered gas molecules from forming while it was hot. The density is an input. So fast a quench leaves far more dangling bonds than a real film has, and the composition may really crystallise or unmix.", "remarks": ["Some of these results are doubtful; see the notes after them."], "cell": "Number 1 of 6. One cell's values scatter about the glass's.", "atoms_in_the_cell": {"C": 33, "H": 60, "N": 26, "Si": 24}, "structure": {"method": "A learned potential's quench, last relaxed in r²SCAN+rVV10 by our DFT code.", "cubic_cell_side_angstrom": 10.608, "positions_angstrom": {"C": [[8.11, 7.85, 5.18], [1.04, 1.08, 2.3], [10.16, 10.16, 4.61], [8.38, 6.45, 8.42], [6.36, 3.98, 8.57], [10.18, 7.53, 1.11], [8.6, 3.96, 2.15], [9.36, 7.13, 5.18], [2.66, 10.15, 0.95], [0.06, 3.46, 9.52], [7.06, 7.07, 4.33], [7.33, 7.12, 7.51], [6.39, 3.73, 5.16], [8.97, 1.93, 8.34], [8.72, 7.24, 9.67], [5.7, 2.38, 5.29], [7.75, 5.0, 1.45], [5.17, 3.09, 8.24], [7.86, 3.61, 5.44], [3.72, 8.57, 3.65], [4.98, 9.52, 0.82], [5.11, 0.14, 10.51], [3.46, 8.16, 2.35], [0.09, 2.65, 5.08], [1.53, 2.36, 1.67], [1.82, 10.48, 1.97], [9.52, 3.28, 8.59], [3.75, 9.19, 1.33], [7.08, 7.77, 2.96], [0.46, 6.97, 2.17], [9.44, 9.89, 3.27], [9.92, 6.72, 10.47], [7.67, 8.33, 6.59]], "H": [[5.28, 4.23, 2.73], [0.08, 0.13, 10.5], [1.55, 2.31, 0.59], [6.1, 7.24, 4.81], [0.01, 9.12, 9.12], [9.79, 5.67, 0.1], [9.6, 3.94, 1.68], [8.04, 3.24, 6.45], [0.47, 2.48, 9.78], [0.16, 5.94, 2.42], [5.31, 6.46, 0.77], [9.92, 2.61, 5.83], [7.84, 7.28, 10.34], [8.29, 5.93, 1.35], [5.87, 8.97, 1.1], [9.64, 6.49, 4.35], [3.59, 0.6, 3.02], [0.42, 7.53, 3.12], [0.56, 1.67, 5.08], [6.12, 7.75, 2.45], [7.24, 5.99, 4.29], [6.85, 5.2, 2.03], [4.88, 6.09, 4.65], [4.51, 3.69, 7.58], [9.3, 4.06, 7.88], [10.35, 8.59, 0.9], [0.27, 0.4, 7.21], [8.78, 4.22, 3.19], [0.62, 10.35, 4.49], [6.9, 6.35, 6.86], [0.93, 3.23, 1.96], [7.98, 5.5, 8.75], [7.45, 4.67, 0.45], [10.46, 3.94, 10.49], [8.93, 8.27, 9.39], [7.92, 9.49, 10.27], [8.28, 2.88, 4.76], [10.09, 9.31, 5.27], [8.42, 4.55, 5.33], [4.18, 9.54, 3.71], [7.11, 3.49, 9.18], [9.28, 6.19, 7.88], [8.47, 8.94, 7.04], [7.88, 7.4, 2.31], [5.64, 8.78, 8.9], [9.81, 8.97, 2.81], [9.49, 1.24, 7.62], [1.16, 1.19, 3.38], [9.9, 7.84, 6.94], [6.05, 4.87, 9.12], [6.26, 4.11, 4.15], [6.52, 7.37, 8.2], [1.85, 9.78, 2.81], [2.54, 2.54, 2.01], [6.86, 4.31, 7.67], [5.91, 4.47, 5.82], [10.3, 2.85, 4.09], [7.97, 1.99, 7.87], [9.71, 0.4, 5.13], [4.62, 6.12, 7.81]], "N": [[7.78, 10.1, 9.48], [2.23, 8.0, 6.44], [0.64, 8.48, 8.65], [2.89, 1.61, 9.21], [2.95, 5.24, 2.46], [10.22, 7.24, 6.18], [2.26, 6.82, 10.56], [6.62, 10.24, 4.66], [3.62, 1.39, 6.49], [1.27, 0.24, 7.31], [2.95, 4.37, 9.53], [2.85, 3.46, 4.65], [9.82, 0.46, 0.3], [4.76, 5.67, 0.46], [3.96, 6.14, 5.07], [1.19, 5.9, 8.09], [4.17, 1.05, 3.7], [3.24, 9.5, 8.63], [6.52, 1.57, 2.47], [4.2, 6.75, 8.49], [4.6, 2.93, 0.65], [4.82, 8.6, 6.39], [7.48, 1.95, 0.26], [1.44, 5.41, 5.26], [1.73, 3.21, 7.27], [6.05, 0.23, 7.45]], "Si": [[5.83, 1.68, 0.85], [3.63, 7.85, 5.34], [9.82, 0.66, 2.03], [1.8, 9.25, 7.66], [1.2, 6.57, 6.5], [8.55, 1.02, 9.89], [6.27, 9.57, 6.23], [8.07, 2.19, 1.9], [3.56, 5.94, 9.87], [1.44, 3.71, 5.66], [3.92, 2.97, 9.64], [5.27, 1.72, 6.98], [6.17, 10.28, 9.06], [1.46, 4.26, 8.61], [2.86, 5.12, 4.21], [4.35, 4.46, 1.62], [2.31, 6.77, 1.72], [2.32, 1.6, 7.56], [0.86, 6.97, 9.49], [5.88, 1.08, 3.97], [3.88, 2.16, 4.95], [7.8, 9.24, 3.83], [4.32, 8.36, 8.02], [3.33, 0.12, 9.92]]}}, "density": {"method": "It's an input.", "g_per_cm3": 2.08}, "pressure": {"method": "The static pressure at that density, in r²SCAN+rVV10 by our DFT code.", "known_error": "It was within 1.5 GPa of VASP's in 19 films. It depends on the quench, and isn't a prediction of a deposited film's stress.", "gpa": 1.8}, "thermal_conductivity": {"method": "Calculated by the harmonic theory of Allen and Feldman, in r²SCAN+rVV10 without spin, by our plane-wave PAW DFT code. That relaxed the cell's atoms again at its volume, to 0.003 eV/Å, and found its force constants by perturbation theory, at 500 eV and the k-point (¼, ¼, ¼). They were interpolated to 4×4×4 wavevectors. The long-ranged forces of the Born charges are left out in this cell, where the filled and empty levels at that k-point, which may be a defect's, lie within 0.5 eV, and the levels there are smeared by 0.05 eV. A mode's diffusivity sums its couplings to the others by the heat flux, and we gave that sum's delta function a Gaussian's standard deviation of 1.9 meV, which is four spacings of the lower half of the modes. The modes have Bose–Einstein statistics, and the structure is frozen at every temperature. Anharmonicity, the long free paths of sound waves, any electrons' heat and a film's interfaces are left out.", "known_error": "It failed its check, and can read far too low. For 17 films of silicon nitride, silicon and carbon at room temperature, it gave a median 0.7 of the measured value, and 0.4 to 1.0 for eight in ten. It told them apart no better than one constant does. Hydrogenated silicon came out at a third of the measured value, and a bulk diamond-like carbon at under a tenth. Three carbon films read 0.8 to 1.5 at room temperature, and 0.4 to 0.9 at 100 K.", "at_300_k_w_per_m_k": 0.879, "along_x_y_and_z_at_300_k_w_per_m_k": [0.789, 0.927, 0.921], "by_temperature_w_per_m_k": {"100 K": 0.38, "150 K": 0.572, "200 K": 0.71, "250 K": 0.808, "300 K": 0.879, "400 K": 0.972, "500 K": 1.03, "600 K": 1.06}}, "notes_on_the_results": {"remarks": ["The cells together hold free molecules, which a real film might lose: 2 C2H6, 3 CH4."]}, "run_times": ["r²SCAN+rVV10 relaxation, perturbation theory and Allen–Feldman sums in our DFT code (143 atoms): 1,188 s on 16 vCPUs (AMD EPYC)."]}